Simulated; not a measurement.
{"formula": "Mo2CoRu", "space_group": "I4/mmm", "property": "magnetic ground state among collinear orders", "method": {"name": "r²SCAN", "program": "dft", "known_error": "On metals of V to Ni other than oxides and halides in our tests, it told rightly whether a magnet has a net moment or is an antiferromagnet in 82 of 96, made strong magnets' net moments 14% too large on average, and gave moments to 13 of 22 that have no magnetic order. Its competing phases and elements may have used any of our builds. Put on one zero, their energies agreed within 0.13 meV per atom in nine of ten, but about one magnetic run in fifty ended in another state."}, "notes": ["The moments are spins alone, and a site's is that within a sphere whose radius is about 0.4 of its atom's shortest bond.", "r²SCAN puts the magnetic metals Cr, Fe and Co too low in energy beside many of their compounds, so one that has been made can seem unstable, most of all where that element is among its competing phases.", "Plain r²SCAN's moments in the antiferromagnetic metals that we tested were about right where the measured ones are large, but 1 to 2 μB too high where those are about 2 μB or less. Plain r²SCAN also gives moments, small or large, to many metals that have no magnetic order."], "caution": "Some of these results are doubtful; see the notes after them.", "values": {"magnetic_order": "antiferromagnetic", "kind_of_order_is_decided_in_this_method": false, "net_moment_μB_per_formula_unit": 0.0, "site_moments_μB": {"Co": [1.12, -1.12]}, "list_of_orders": [{"order": "the ground state's order (spins opposed in none of the Co–Co pairs at 3.82 Å and all at 4.64 Å)", "energy_meV_per_magnetic_atom": -0.7}, {"order": "parallel spins", "energy_meV_per_magnetic_atom": 0}, {"order": "spins opposed in 1/4 of the Co–Co pairs at 3.82 Å and 3/4 at 4.64 Å", "energy_meV_per_magnetic_atom": 18.5}, {"order": "spins opposed in half of the Co–Co pairs at 3.82 Å and 3/4 at 4.64 Å", "energy_meV_per_magnetic_atom": 19.4}, {"order": "spins opposed in all of the Co–Co pairs at 3.82 Å and half at 4.64 Å (0.5 μB on Co)", "energy_meV_per_magnetic_atom": 31}]}, "structure": {"cell": {"a": 3.819, "c": 7.549}, "sites": [["Mo", "4d", 0, 0.5, 0.25], ["Co", "2a", 0, 0, 0], ["Ru", "2b", 0, 0, 0.5]], "relaxed_in": "r²SCAN", "starting_structure": "a calculated one from the Alexandria database"}, "ground_state": {"method": "r²SCAN", "program": "dft", "energy_above_hull_meV_per_atom": 140}, "notes_on_the_results": {"notes": ["By their coarse meshes of k-points, the list's energies can be several meV off.", "The magnetic order is undecided, since the lowest states are too close to rank with confidence. One of them has a net moment of 0.5 μB per formula unit, and the values are for another. Spins are parallel out to 3.82 Å, and opposed in all of the Co–Co pairs at 4.64 Å and in none at 5.40 Å. The spins form alternating (001) layers, 3.8 Å apart.", "This is the lowest state found from eight collinear starts. The list's distances and energies, per Co, are from rougher runs with fewer k-points, on the structure relaxed from parallel spins. With the full k-points, and relaxed only where that promised a gain, this state lies 2.9 meV per Co below parallel spins. Relaxing this order promised next to no gain, so its structure is the one to which the parallel start relaxed. The list leaves out further states, from +28 up."]}}